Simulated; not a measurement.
{"formula": "CsBrO3", "space_group": "R3m", "property": "Seebeck coefficient against doping and temperature", "of": {"carriers": "electrons"}, "method": {"name": "Boltzmann equation at a constant relaxation time, on r²SCAN's bands with spin–orbit coupling", "program": "The DFT code and BoltzTraP2 26.3.1", "known_error": "In our only tests with gaps over 1 eV in r²SCAN, on three oxides and TiCoSb, whose gaps reach 2.2 eV, it fell short of all 14 measured coefficients, typically by a third."}, "notes": ["BoltzTraP2 interpolated the bands from 110 k-points that symmetry leaves distinct, and misses further points near the edges by about 1 meV.", "Each mass is that of one parabolic band with as many electrons and the same conductivity or Seebeck coefficient.", "The values without an axis are for grains of all orientations side by side.", "While one sign of carrier conducts, the coefficient depends on how the relaxation time changes with energy, and not on its length. The second set of values has scattering in proportion to the density of states, which in doped crystals missed measurements by more, nearly always falling short, and sometimes had the wrong sign.", "Doping only moves the Fermi level in the static crystal's bands, which is crude at 10²¹ per cm³. Phonon drag and polarons are left out, and whether the crystal can be so doped or so heated isn't calculated.", "The remaining notes are on the crystal's structure and ground state.", "The gap in r²SCAN is typically 20 to 30% too narrow, by our tests."], "structure": {"cell": {"a": 6.514, "c": 8.23}, "sites": [["Cs", "3a", 0, 0, 0], ["Br", "3a", 0, 0, 0.468], ["O", "9b", 0.1344, 0.8656, 0.3848]], "relaxed_in": "r²SCAN", "starting_structure": "a calculated one from the Materials Project"}, "values": {"net_doping_per_cm3": [1e+18, 1e+19, 1e+20, 1e+21], "seebeck_coefficient_microvolt_per_K": {"300 K": [-498, -302, -132, -56], "600 K": [-614, -417, -233, -107], "900 K": [-693, -496, -305, -150]}, "seebeck_coefficient_with_scattering_by_density_of_states_microvolt_per_K": {"300 K": [-442, -247, -79, -21], "600 K": [-532, -336, -150, -41], "900 K": [-595, -398, -207, -68]}, "seebeck_coefficient_by_axis_microvolt_per_K": {"a": {"300 K": [-500, -304, -133, -56], "600 K": [-614, -418, -233, -107], "900 K": [-694, -496, -305, -151]}, "c": {"300 K": [-495, -299, -131, -57], "600 K": [-612, -415, -232, -107], "900 K": [-692, -495, -304, -150]}}, "conductivity_over_relaxation_time_1e18_per_ohm_m_s": {"300 K": [0.026, 0.26, 2.4, 21], "600 K": [0.024, 0.24, 2.3, 21], "900 K": [0.022, 0.22, 2.2, 20]}, "conductivity_over_relaxation_time_by_axis_1e18_per_ohm_m_s": {"a": {"300 K": [0.025, 0.25, 2.4, 21], "600 K": [0.023, 0.23, 2.3, 20], "900 K": [0.022, 0.22, 2.1, 20]}, "c": {"300 K": [0.028, 0.27, 2.6, 22], "600 K": [0.025, 0.25, 2.4, 21], "900 K": [0.023, 0.23, 2.2, 21]}}, "fermi_level_above_the_conduction_band_bottom_eV": {"300 K": [-0.09, -0.02, 0.06, 0.25], "600 K": [-0.23, -0.11, 0.02, 0.24], "900 K": [-0.41, -0.23, -0.04, 0.21]}, "conductivity_mass_in_electron_masses": {"300 K": [1.1, 1.1, 1.2, 1.3], "600 K": [1.2, 1.2, 1.2, 1.4], "900 K": [1.3, 1.3, 1.3, 1.4]}, "seebeck_mass_in_electron_masses": {"300 K": [1.0, 1.0, 1.1, 1.9], "600 K": [1.3, 1.3, 1.4, 1.9], "900 K": [1.6, 1.6, 1.6, 2.0]}, "highest_power_factor_over_relaxation_time_1e10_W_per_m_K2_s": {"300 K": 6.7, "600 K": 24, "900 K": 45}, "doping_at_that_power_factor_per_cm3": {"300 K": 1e+21, "600 K": 1e+21, "900 K": 1e+21}, "seebeck_coefficient_at_that_power_factor_microvolt_per_K": {"300 K": -56, "600 K": -107, "900 K": -150}, "with_a_coefficient_of_at_least_100_microvolt_per_K": {"highest_power_factor_over_relaxation_time_1e10_W_per_m_K2_s": {"300 K": 4.6}, "doping_at_that_power_factor_per_cm3": {"300 K": 2e+20}, "seebeck_coefficient_at_that_power_factor_microvolt_per_K": {"300 K": -101}}, "gap_of_these_bands_eV": 4.51}, "ground_state": {"method": "r²SCAN", "program": "dft", "energy_above_hull_meV_per_atom": 135, "magnetic_order": "none"}, "notes_on_the_results": {"notes": ["The bands have a gap of 4.51 eV, against a gap of 4.59 eV without spin–orbit coupling.", "Within 0.3 eV of their bottom, the conduction bands have minima at the zone-boundary point k = (0, 0, 1.5) (one valley) and at the zone-boundary point k = (0, 0, 1.5) (one valley, 0.15 eV higher). Here k is in the reciprocal axes of the conventional cell. Valleys with a barrier of under 15 meV between them count as one.", "The highest power factor is sought among the dopings of 10¹⁷ to 10²¹ per cm³ that give the coefficient the carriers' own sign, and leave the Fermi level within 0.5 eV of the gap. At 300, 600 and 900 K it is still rising at one of those limits. At 300 K its coefficient is under 100 μV/K in size, so the carriers' own conduction of heat would leave a poor thermoelectric."]}, "run_times": {"this_property": ["r²SCAN+SOC single point with band energies (5 atoms, 108 k-points, bands at 58 k-points): 17 s on 4 vCPUs (Intel Xeon).", "r²SCAN+SOC single point with band energies (5 atoms, 108 k-points, bands at 76 k-points): 8 s on 16 vCPUs (AMD EPYC).", "BoltzTraP2, band interpolation and Boltzmann transport (5 atoms, 14 bands, 110 irreducible k-points): 6 s on 4 vCPUs (AMD EPYC).", "BoltzTraP2, band interpolation and search for valleys (5 atoms, 14 bands, 110 irreducible k-points): 2 s on 4 vCPUs (AMD EPYC).", "Together these used 3.8 vCPU-minutes."]}}